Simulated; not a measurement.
{"formula": "C4H5N3S", "space_group": "P-1", "property": "band gap under pressure", "method": {"name": "r²SCAN+rVV10, from cells of slightly less and more volume with the shape and atoms relaxed, at 0 K", "program": "dft", "known_error": "In our tests of r²SCAN on nine mostly stiff crystals without moments, the gap's dE/d ln V was on average 1.0 eV from the measured one and its dE/dP 7 meV per GPa, though a soft crystal's error per GPa can be many times that."}, "notes": ["Its molecules, chains or layers are only weakly bound to one another, so the modulus, and any slope per GPa, is rough.", "The remaining notes are on the crystal's structure and ground state.", "In a crystal of molecules, the gap in r²SCAN+rVV10 was typically 35 to 45% narrower than by G₀W₀ in our tests."], "caution": "Some of these results are doubtful; see the notes after them.", "values": {"gap_slope_with_pressure_meV_per_GPa": -189, "gap_slope_with_log_volume_eV": 2.29, "least_direct_gap_slope_with_log_volume_eV": 0.61, "hydrostatic_bulk_modulus_GPa": 12.2}, "structure": {"cell": {"a": 6.462, "b": 6.442, "c": 6.654, "alpha": 80.82, "beta": 80.93, "gamma": 83.18}, "sites": [["C", "2i", 0.0588, 0.1603, 0.1916], ["C", "2i", 0.1883, 0.3194, 0.2481], ["C", "2i", 0.3588, 0.2948, 0.7286], ["C", "2i", 0.4312, 0.015, 0.2544], ["H", "2i", 0.055, 0.1788, 0.0266], ["H", "2i", 0.1002, 0.8329, 0.7267], ["H", "2i", 0.1354, 0.352, 0.4056], ["H", "2i", 0.1777, 0.4672, 0.1431], ["H", "2i", 0.4746, 0.6885, 0.7607], ["N", "2i", 0.3146, 0.4766, 0.7271], ["N", "2i", 0.3828, 0.0914, 0.7319], ["N", "2i", 0.4049, 0.2241, 0.2296], ["S", "2i", 0.1949, 0.9023, 0.2682]], "relaxed_in": "r²SCAN+rVV10", "starting_structure": "a measured one from the Crystallography Open Database"}, "ground_state": {"method": "r²SCAN+rVV10", "program": "dft", "energy_above_hull_meV_per_atom": 209, "band_gap_eV": 3.98, "magnetic_order": "none"}, "notes_on_the_results": {"notes": ["With 2% less and more volume (steps of 0.02 in ln V), and the shape and atoms relaxed, the pressure changes by +0.26 and −0.23 GPa, which is a bulk modulus of 12.2 GPa. Each 1% of volume changes a by 0.14%, b by 0.32% and c by 0.39%, and the angles too.", "The r²SCAN+rVV10 gap changes by −49 meV when squeezed and by +43 meV when stretched, so dE/d ln V is 2.29 eV and dE/dP is −188.8 meV per GPa.", "The least direct gap changes by −10 meV when squeezed and by +14 meV when stretched, so its dE/d ln V is 0.61 eV and its dE/dP is −50.2 meV per GPa.", "A slope of under 1 eV in the volume is within the method's error, so even its sign is unsure.", "The remaining notes are on the crystal's structure and ground state.", "Learned potentials relaxed some other structures of this formula and put them higher, and DFT didn't calculate them, so one may still be lower."]}, "run_times": {"this_property": ["r²SCAN+rVV10 relaxation in a fixed cell, 11 runs (26 atoms, 168 k-points): from 9 s (1 step) to 80 s (9 steps) on 16 vCPUs, summing to 5.3 min.", "r²SCAN+rVV10 single point with band energies, 3 runs (26 atoms, bands at 69 k-points): from 5 s (36 k-points) to 8 s (48 k-points) on 16 vCPUs (AMD EPYC), summing to 21 s.", "Together these used 90 vCPU-minutes."]}}